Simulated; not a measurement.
{"formula": "K2Ag2NpTe4", "space_group": "C2/m", "property": "electric field gradients and quadrupole couplings", "method": {"name": "r²SCAN+rVV10", "program": "dft", "known_error": "In our tests on 74 crystals, none a known magnet or with a U, 83 quadrupole couplings lay typically 10% from the measured ones, but small ones can be far off, and in four salts with nearly degenerate d orbitals Fe's Mössbauer splittings were mostly 1.6 to 3 times too large."}, "notes": ["The gradients are for atoms at rest. Vzz is the tensor's principal value of largest size. A coupling is the size of eQVzz/h, for the isotope's tabulated quadrupole moment Q (Stone, IAEA, INDC(NDS)-0833, 2021). A site's number counts its element's sites in the structure's order.", "Spin–orbit coupling is left out, which can move the gradients at and beside Np and Te. In our tests it moved some heavy elements' by next to nothing, and Bi's in Bi₂Se₃ by over half.", "The gradients are those of the magnetic state, whose order, uneven filling of the orbitals or slight distortion can give a site a gradient or an asymmetry that the structure's symmetry forbids. Where it makes a site's atoms differ, the largest is given. An NQR line leaves out the hyperfine field of that order, which would split it.", "The remaining notes are on the crystal's structure and ground state.", "A partly filled 5f shell has several states in r²SCAN, and a calculation can end in one that is up to 0.1 eV per atom above the lowest, with another gap and another ranking of the magnetic orders.", "The ground state's moments on neptunium are the spins alone, without the orbital moments that spin–orbit coupling brings. The real moments on neptunium, and their order, may be quite different, or they may vanish.", "r²SCAN+rVV10 can choose the wrong magnetic order, or give one to a crystal that really has none."], "caution": "Some of these results are doubtful; see the notes after them.", "values": {"sites": {"K": {"Vzz_1e21_V_per_m2": -0.33, "asymmetry": 0.32, "Vzz_axis": "at 52° to its shortest bond (to Te)", "isotope": "39K", "quadrupole_coupling_size_MHz": 0.488, "highest_NQR_line_MHz": 0.248}, "Ag": {"Vzz_1e21_V_per_m2": -0.96, "asymmetry": 0.73}, "Np": {"Vzz_1e21_V_per_m2": null}, "Te1": {"Vzz_1e21_V_per_m2": -13.1, "asymmetry": 0.9}, "Te2": {"Vzz_1e21_V_per_m2": 11.4, "asymmetry": 0.41}}}, "structure": {"cell": {"a": 16.156, "b": 4.454, "c": 8.398, "beta": 110.59}, "sites": [["K", "4i", 0.1332, 0, 0.5735], ["Ag", "4i", 0.3149, 0, 0.0118], ["Np", "2a", 0, 0, 0], ["Te", "4i", 0.1982, 0, 0.2056], ["Te", "4i", 0.488, 0, 0.2465]], "relaxed_in": "r²SCAN+rVV10", "starting_structure": "a calculated one from the Alexandria database"}, "ground_state": {"method": "r²SCAN+rVV10", "program": "dft", "energy_above_hull_meV_per_atom": 0, "magnetic_order": "antiferromagnetic"}, "notes_on_the_results": {"notes": ["In 10²¹ V/m², Vzz comes out as +9.03 (asymmetry 0.97) at Np. That isn't given as a value, since the f shell may be partly filled, and this calculation can't be relied on for which of its orbitals are filled.", "Where the asymmetry is near 1, Vzz's sign and axis say little.", "The remaining notes are on the crystal's structure and ground state.", "The ground state's band edges weren't searched for again with spin–orbit coupling, so its gap with that may be too wide.", "In r²SCAN+rVV10, a gap as narrow as this crystal's is often half the real one, or less."]}, "run_times": {"this_property": ["r²SCAN+rVV10 single point with electric field gradients (18 atoms, 80 k-points, spin-polarised): 2.2 min on 16 vCPUs (AMD EPYC)."]}}